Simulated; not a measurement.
{"material": "amorphous Ge₅₀Si₈Se₄₂", "nominal_atomic_percent": {"Ge": 50.0, "Se": 42.0, "Si": 8.0}, "how_its_cells_were_made": "A learned potential (a NEP) cooled 6 melts of about 100 atoms (starting temperature 1200 K) at 0.7 K/ps, under 0.3 GPa, and another, PET-MAD, annealed them. VASP, in r²SCAN+rVV10 without spin, then relaxed each glass's atoms and volume at 0 K. The melts were cooled under a load, which was chosen to bring six trial glasses near their measured densities. So fast a quench leaves more disorder than a real glass has, and the composition may really crystallise or unmix.", "cell": "Number 5 of 6. One cell's values scatter about the glass's.", "atoms_in_the_cell": {"Ge": 50, "Se": 42, "Si": 8}, "structure": {"method": "A learned potential's quench, last relaxed in r²SCAN+rVV10 by our DFT code.", "cubic_cell_side_angstrom": 13.835, "positions_angstrom": {"Ge": [[9.49, 4.54, 0.0], [11.58, 1.81, 12.41], [10.68, 9.43, 4.19], [8.51, 10.17, 6.84], [5.58, 2.49, 10.72], [5.69, 3.2, 13.07], [13.0, 4.39, 1.17], [8.71, 8.29, 5.21], [2.23, 11.39, 13.53], [11.74, 4.24, 12.84], [3.38, 3.74, 0.16], [11.49, 3.79, 3.13], [4.71, 8.69, 3.18], [7.34, 3.86, 3.42], [8.63, 8.78, 1.11], [9.33, 3.2, 2.09], [7.45, 6.19, 10.44], [1.21, 10.32, 3.52], [4.73, 12.47, 3.99], [0.89, 6.03, 1.81], [7.16, 8.69, 10.38], [10.5, 11.39, 5.79], [13.49, 6.77, 8.81], [7.36, 5.06, 12.72], [7.54, 9.55, 12.78], [5.56, 2.0, 3.42], [5.18, 13.67, 9.3], [9.31, 6.0, 8.79], [7.23, 8.43, 3.17], [8.74, 1.06, 1.0], [7.41, 6.11, 2.42], [0.1, 8.39, 2.39], [0.31, 1.35, 4.44], [11.95, 0.65, 10.14], [11.7, 1.48, 4.13], [6.29, 1.52, 1.05], [9.64, 6.14, 6.26], [3.41, 3.07, 2.54], [5.91, 4.56, 9.46], [6.18, 10.95, 7.07], [12.49, 9.73, 0.86], [6.14, 4.77, 7.05], [10.1, 13.39, 4.31], [8.14, 4.21, 5.76], [11.91, 4.78, 5.52], [8.86, 2.01, 6.89], [1.93, 4.71, 3.62], [9.38, 12.66, 2.07], [10.37, 10.33, 1.88], [5.36, 10.04, 9.3]], "Se": [[0.67, 3.54, 5.3], [13.23, 11.99, 3.54], [5.87, 7.21, 7.37], [12.41, 0.9, 0.66], [4.61, 11.84, 10.64], [13.29, 4.26, 8.98], [9.18, 1.49, 12.57], [7.16, 0.82, 10.11], [13.54, 11.74, 13.79], [1.76, 2.36, 12.81], [1.95, 8.96, 13.53], [2.18, 6.92, 6.69], [1.68, 1.24, 2.38], [8.14, 0.76, 4.81], [4.7, 10.28, 5.25], [12.46, 7.82, 4.22], [12.24, 12.09, 7.31], [11.13, 7.02, 10.08], [3.62, 1.55, 9.7], [5.62, 13.26, 6.99], [1.29, 10.17, 5.9], [4.84, 13.65, 0.07], [10.99, 12.32, 11.07], [5.29, 9.9, 13.7], [5.05, 6.44, 4.12], [3.71, 5.38, 9.88], [6.23, 6.56, 0.37], [12.01, 8.32, 12.89], [9.07, 9.53, 9.12], [4.1, 3.73, 6.35], [9.76, 6.58, 1.48], [2.71, 6.03, 0.23], [0.22, 10.13, 10.33], [11.35, 2.39, 6.38], [2.88, 11.59, 2.34], [1.47, 0.02, 6.03], [3.24, 9.02, 9.27], [0.79, 6.6, 11.04], [7.02, 11.85, 2.53], [0.45, 13.69, 10.68], [9.77, 3.73, 9.7], [8.09, 11.92, 12.8]], "Si": [[3.33, 5.57, 5.27], [6.26, 11.91, 0.32], [3.81, 7.05, 8.33], [0.29, 8.56, 11.98], [11.68, 4.79, 10.47], [0.33, 2.34, 0.76], [0.05, 12.06, 5.74], [13.14, 11.92, 11.41]]}}, "density": {"method": "The volume that VASP's r²SCAN+rVV10 gave after the learned potential's quench.", "known_error": "It was about 4% under the measured density in 32 chalcogenide glasses and films.", "g_per_cm3": 4.5}, "thermal_conductivity": {"method": "Calculated by the harmonic theory of Allen and Feldman, in r²SCAN+rVV10 without spin, by our plane-wave PAW DFT code. That relaxed the cell's atoms again at its volume, to 0.003 eV/Å, and found its force constants by perturbation theory, at 300 eV and Γ. They were interpolated to 4×4×4 wavevectors, with the long-ranged forces of the Born charges. A mode's diffusivity sums its couplings to the others by the heat flux, and we gave that sum's delta function a Gaussian's standard deviation of 0.49 meV, which is four spacings of the lower half of the modes. The modes have Bose–Einstein statistics, and the structure is frozen at every temperature. Anharmonicity, the long free paths of sound waves, any electrons' heat and a film's interfaces are left out.", "known_error": "It usually reads low, and it failed its check on changes. For about 35 chalcogenide glasses and films at room temperature, it gave a median of about 0.75 of the measured value, and 0.6 to 1.15 for eight in ten. Most bulk selenides read about 0.7, as did Ge₂Sb₂Te₅, the best-measured film, while one laboratory's films and two Te-rich glasses mostly read high. It followed the changes among bulk Ge–Ga–Se glasses, but among like tellurides it did worse than assuming none. Other temperatures are unchecked, and many such glasses soften or crystallise below 600 K.", "at_300_k_w_per_m_k": 0.21, "along_x_y_and_z_at_300_k_w_per_m_k": [0.19, 0.243, 0.198], "by_temperature_w_per_m_k": {"100 K": 0.179, "150 K": 0.197, "200 K": 0.204, "250 K": 0.208, "300 K": 0.21, "400 K": 0.213, "500 K": 0.214, "600 K": 0.214}}, "dielectric_response": {"method": "Perturbation theory in r²SCAN+rVV10 by our DFT code, on one shifted k-point, with the ions' part from the harmonic modes at Γ. One soft mode can dominate that part in a cell.", "known_error": "These weren't checked against measurements, and defect levels in a quenched cell's gap can inflate them. In 99 chalcogenide cells the electronic constant was a median 6% above that of a method in VASP, and the static one 9%. In this cell, the program warned that the k-points may be too few for this response.", "electronic_dielectric_constant": 11.3, "static_dielectric_constant": 15.6, "mean_born_charges_e": {"Ge": 1.07, "Se": -1.72, "Si": 2.3}}, "run_times": ["r²SCAN+rVV10 relaxation, perturbation theory with a field and Allen–Feldman sums in our DFT code (100 atoms): 954 s on 16 vCPUs (AMD EPYC)."]}